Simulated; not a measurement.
{"material": "amorphous Ta₆₁Ti₂₈Hf₁₁ oxide", "nominal_atomic_percent": {"Hf": 3.33, "O": 69.74, "Ta": 18.46, "Ti": 8.47}, "how_its_cells_were_made": "The learned potential PET-MAD-S 1.6 cooled 6 melts of about 98 atoms (starting temperature 3900 to 4500 K) at 85 to 99 K/ps, with its pressure corrected to DFT's, to 45% of their starting temperature, and then to 300 K in a few ps. VASP, in r²SCAN+rVV10 without spin, then relaxed each glass's atoms and volume at 0 K. Springs kept the hot anions from pairing. So fast a quench leaves more disorder than a real glass has, and the composition may really crystallise or unmix.", "cell": "Number 1 of 6. One cell's values scatter about the glass's.", "atoms_in_the_cell": {"Hf": 3, "O": 69, "Ta": 18, "Ti": 9}, "structure": {"method": "A learned potential's quench, last relaxed in r²SCAN+rVV10 by our DFT code.", "cubic_cell_side_angstrom": 10.944, "positions_angstrom": {"Hf": [[10.54, 7.16, 2.28], [10.47, 7.05, 7.91], [0.46, 3.76, 1.68]], "O": [[9.03, 1.17, 1.73], [6.47, 3.47, 5.2], [3.82, 10.93, 6.39], [7.74, 8.49, 9.7], [7.08, 4.97, 2.58], [8.12, 2.76, 8.64], [4.54, 9.86, 4.03], [0.26, 1.53, 6.75], [5.13, 8.59, 1.57], [9.88, 5.26, 1.34], [7.25, 8.65, 4.79], [10.14, 1.0, 9.3], [0.62, 5.41, 3.06], [3.51, 0.94, 2.54], [4.8, 8.81, 9.55], [10.23, 0.32, 4.21], [7.15, 5.95, 5.41], [1.15, 7.03, 9.34], [7.27, 9.69, 2.34], [7.56, 0.73, 3.97], [7.5, 0.19, 9.15], [1.26, 7.06, 6.72], [1.7, 10.12, 5.44], [5.04, 2.67, 7.69], [1.82, 10.16, 2.96], [5.47, 6.15, 0.21], [9.16, 2.4, 5.77], [10.31, 3.0, 3.21], [6.1, 9.49, 7.38], [3.87, 4.07, 10.1], [2.37, 3.52, 2.33], [1.72, 1.6, 4.37], [4.6, 5.22, 6.56], [8.52, 7.77, 7.32], [9.62, 5.73, 9.17], [0.85, 1.53, 1.35], [3.9, 8.15, 6.71], [10.45, 3.4, 8.27], [10.38, 8.8, 9.1], [2.78, 3.05, 6.28], [0.1, 8.01, 0.52], [0.83, 7.65, 3.91], [1.88, 4.89, 8.02], [9.14, 10.56, 7.2], [2.58, 5.71, 5.21], [7.2, 1.23, 6.85], [5.48, 6.98, 3.61], [2.87, 6.63, 0.44], [9.1, 6.76, 3.63], [10.02, 8.71, 5.56], [10.04, 9.24, 2.78], [7.57, 4.52, 10.78], [0.79, 10.57, 10.87], [9.22, 10.22, 0.3], [4.47, 4.3, 4.05], [2.78, 9.25, 0.39], [3.3, 1.19, 0.07], [5.11, 3.37, 1.64], [3.72, 6.47, 8.84], [9.98, 2.96, 0.07], [4.34, 1.85, 4.65], [4.77, 0.5, 8.85], [10.04, 6.11, 6.07], [2.2, 2.18, 8.7], [5.83, 2.54, 10.1], [2.39, 9.51, 8.67], [1.19, 4.4, 10.83], [8.54, 7.41, 1.14], [0.52, 3.93, 5.56]], "Ta": [[3.18, 6.47, 7.0], [2.26, 10.94, 1.29], [4.15, 9.74, 7.83], [5.6, 4.25, 0.12], [3.14, 0.19, 4.55], [4.38, 7.83, 0.1], [9.38, 1.42, 7.63], [2.28, 5.58, 9.93], [1.23, 3.18, 7.36], [8.47, 7.27, 5.33], [10.25, 0.97, 0.26], [7.78, 9.43, 8.09], [0.25, 9.49, 4.42], [0.78, 5.87, 4.95], [4.59, 3.4, 5.99], [5.93, 8.82, 3.38], [10.9, 2.1, 4.68], [3.86, 2.07, 9.53]], "Ti": [[9.28, 3.99, 9.6], [6.06, 5.31, 4.07], [8.14, 5.64, 1.27], [9.28, 8.56, 10.74], [8.7, 10.71, 2.81], [6.54, 1.58, 8.6], [7.47, 1.96, 5.22], [1.24, 8.91, 9.98], [3.85, 2.84, 2.93]]}}, "density": {"method": "The volume that VASP's r²SCAN+rVV10 gave after the learned potential's quench.", "known_error": "It was 4% from the measured density (root mean square) in 45 oxide glasses and dense films.", "g_per_cm3": 6.75}, "thermal_conductivity": {"method": "Calculated by the harmonic theory of Allen and Feldman, in r²SCAN+rVV10 without spin, by our plane-wave PAW DFT code. That relaxed the cell's atoms again at its volume, to 0.003 eV/Å, and found its force constants by perturbation theory, at 500 eV and Γ. They were interpolated to 4×4×4 wavevectors, with the long-ranged forces of the Born charges. A mode's diffusivity sums its couplings to the others by the heat flux, and we gave that sum's delta function a Gaussian's standard deviation of 1.1 meV, which is four spacings of the lower half of the modes. The modes have Bose–Einstein statistics, and the structure is frozen at every temperature. Anharmonicity, the long free paths of sound waves, any electrons' heat and a film's interfaces are left out.", "known_error": "It usually reads low, and it failed its check on films. For about 55 bulk oxide glasses at room temperature, it gave a median 0.8 of the measured value, and 0.65 to 1.1 for eight in ten. About a quarter of those were measured as diffusivities, which we multiplied by our own heat capacities. For 19 oxide and nitride films the median was 0.8 too, but that range was 0.5 to 1.6, and it predicted the changes between one laboratory's films no better than assuming none. In–Zn and In–Ga–Zn oxides read 0.45 to 0.75, and no oxide of Hf or Zr could be checked. Other temperatures are nearly unchecked, and the cold values can be much lower still, as Si₃N₄'s was at 100 K.", "at_300_k_w_per_m_k": 0.775, "along_x_y_and_z_at_300_k_w_per_m_k": [0.737, 0.802, 0.786], "by_temperature_w_per_m_k": {"100 K": 0.379, "150 K": 0.523, "200 K": 0.632, "250 K": 0.714, "300 K": 0.775, "400 K": 0.856, "500 K": 0.903, "600 K": 0.932}}, "dielectric_response": {"method": "Perturbation theory in r²SCAN+rVV10 by our DFT code, on a shifted 2×2×2 mesh, with the ions' part from the harmonic modes at Γ. One soft mode can dominate that part in a cell.", "known_error": "These weren't themselves checked against measurements. In 356 oxide cells both constants were a median 2% above those of a method in VASP, whose static constant erred by about 25% against measured oxides. That one was 1.6 to 1.8 times too high for five of nine films with much La or Zr, and only 0.4 to 0.6 of the four highest measured constants, those of Nb₂O₅, SrTa₂O₆, LaLuO₃ and a bismuth borate.", "electronic_dielectric_constant": 4.59, "static_dielectric_constant": 23.5, "mean_born_charges_e": {"Hf": 5.44, "O": -2.58, "Ta": 6.4, "Ti": 5.14}}, "run_times": ["r²SCAN+rVV10 relaxation, perturbation theory with a field and Allen–Feldman sums in our DFT code (99 atoms): 667 s on 16 vCPUs (AMD EPYC)."]}